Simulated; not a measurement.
{"formula": "Sc4RuAl", "space_group": "C2/c", "property": "Mössbauer parameters", "of": {"nucleus": "99Ru"}, "method": {"name": "r²SCAN", "program": "dft", "known_error": "In our tests its isomer shifts missed 11 measured ones by 0.06 mm/s on average, of a range of 1.9."}, "notes": ["The parameters are for atoms at rest. Velocities are for the γ ray of 89.4 keV. The coupling is eQVzz, for the excited level's tabulated quadrupole moment Q of +231 mb (Stone, IAEA, INDC(NDS)-0833, 2021).", "The isomer shift is against Ru metal, from the density at the nucleus by a straight line that is fitted to the measured shifts of 11 sites. Four of those are complex ions, which we calculated in salts of our own choice. We haven't compared this nucleus's calculated couplings with measured ones.", "Where the asymmetry is near 1, the signs and Vzz's axis say little."], "caution": "The crystal's structure or ground state is in some doubt; see the notes after the results.", "values": {"sites": {"Ru": {"isomer_shift_mm_per_s": 0.32, "quadrupole_coupling_mm_per_s": 1.06, "Vzz_1e21_V_per_m2": 13.6, "asymmetry": 0.99}}}, "structure": {"cell": {"a": 8.015, "b": 11.871, "c": 5.755, "beta": 107.47}, "sites": [["Sc", "8f", 0.1076, 0.1703, 0.0473], ["Sc", "8f", 0.2112, 0.4199, 0.3926], ["Ru", "4e", 0, 0.0021, 0.25], ["Al", "4e", 0, 0.6256, 0.25]], "relaxed_in": "r²SCAN", "starting_structure": "a guess, made by putting other elements into a known structure and scaling its cell"}, "ground_state": {"method": "r²SCAN", "program": "dft", "energy_above_hull_meV_per_atom": 100, "magnetic_order": "none"}, "notes_on_the_results": {"notes": ["At Ru the asymmetry is so near 1 that the quadrupole coupling and Vzz have no sign.", "By Löwdin's projections, Ru's d orbitals hold 7.59 electrons, and dxy + dx²−y² − (dxz + dyz)/2 − dz² is +0.06, with z along the axis of Vzz. These counts move charge from anions to cations, so they compare only between sites with like neighbours, and to about 0.03 electron. A positive imbalance makes Vzz more positive, but uneven p orbitals, which aren't counted, often outweigh it.", "The remaining notes are on the crystal's structure and ground state.", "Another structure of this formula, one from Alexandria in space group F-43m, lies 72 meV per atom below the crystal."]}, "run_times": {"this_property": ["r²SCAN single point with electric field gradients, 2 runs (12 atoms): 13 s (392 k-points) and 25 s (768 k-points) on 16 vCPUs (AMD EPYC).", "r²SCAN single point (12 atoms, 392 k-points): 18 s on 16 vCPUs (AMD EPYC).", "Together these used 15 vCPU-minutes."]}}